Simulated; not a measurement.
{"formula": "KNaSeO4", "space_group": "I-4", "property": "relaxed structure and formation energy", "method": {"name": "r²SCAN", "program": "dft", "known_error": "On oxides and halides in our tests, it missed measured formation enthalpies by 0.07 eV per atom and volumes by 1% on average. Its competing phases and elements may have used any of our builds. Put on one zero, their energies agreed within 0.13 meV per atom in nine of ten, but about one magnetic run in fifty ended in another state."}, "notes": ["A learned potential took the relaxation's first steps, and DFT finished it. No distortion of lower symmetry was looked for, except any that an order of spins or orbitals brings, so the crystal may be unstable against one.", "The hull is built from a list of measured and predicted phases of these elements, in the same method. Most of those were relaxed by a learned potential and then loosely by DFT, which in a few left the potential's cell as it was.", "The formation energy is relative to bcc K, bcc Na, trigonal Se and O₂ molecules.", "Our list of phases has no other structure of this formula, so none was compared.", "The gap in r²SCAN is typically 20 to 30% too narrow, by our tests."], "values": {"formation_energy_eV_per_atom": -1.466, "energy_above_hull_meV_per_atom": 58, "cohesive_energy_eV_per_atom": 3.73, "band_gap_eV": 4.69, "gap_is_direct": false, "least_direct_gap_eV": 4.72, "density_g_per_cm3": 2.39, "volume_Å3_per_atom": 20.39, "magnetic_order": "none", "dimensions_of_bonding": 3, "is_polar": false, "nearest_neighbours_Å": {"Se–O": 1.65, "Na–O": 2.27, "K–O": 2.71}, "neighbours": {"K": "8 O (4 at 2.71 and 4 at 3.57 Å) [4 more O at 4.04 Å]", "Na": "4 O at 2.27 Å [NaO₄ tetrahedron, angles 104 to 122°]", "Se": "4 O at 1.65 Å [SeO₄ tetrahedron]", "O": "1 Se at 1.65 Å, 1 Na at 2.27 Å and 2 K at 2.71 and 3.57 Å"}, "shortest_distances_of_other_pairs_Å": {"K–Se": 3.59}, "lowest_mixture_of_other_formulas": [{"formula": "K3Na(SeO4)2", "space_group": "C2/c", "share_of_atoms": 0.667, "formation_energy_eV_per_atom": -1.541, "structure_is_from": "the Materials Project"}, {"formula": "Na2SeO4", "space_group": "Fddd", "share_of_atoms": 0.333, "formation_energy_eV_per_atom": -1.49, "structure_is_from": "the Materials Project"}], "energy_above_that_mixture_meV_per_atom": 58}, "structure": {"cell": {"a": 5.917, "c": 8.155}, "sites": [["K", "2a", 0, 0, 0], ["Na", "2b", 0, 0, 0.5], ["Se", "2c", 0, 0.5, 0.25], ["O", "8g", 0.1288, 0.3098, 0.3641]], "relaxed_in": "r²SCAN", "before_relaxation": {"source": "a calculated one from the Alexandria database", "space_group": "I-4", "cell": {"a": 5.986, "c": 8.361}, "sites": [["K", "2a", 0, 0, 0], ["Na", "2b", 0, 0, 0.5], ["Se", "2c", 0, 0.5, 0.25], ["O", "8g", 0.1315, 0.3105, 0.3638]]}}, "notes_on_the_results": {"notes": ["Through its 4 O, Na shares corners with 4 Se. Through its 4 O, Se shares corners with 4 Na. That count leaves out K.", "No moments survive from a start with parallel spins.", "The band gap is indirect, from the zone-boundary point k = (0.5, 0, 0.5) to Γ. The least direct gap lies at Γ. Here k is in the reciprocal axes of the conventional cell."]}, "run_times": {"relaxation_and_ground_state": ["The learned potential PET-MAD, first guess at the structure, which DFT may not use (7 atoms): 12 s on 4 vCPUs (AMD EPYC).", "r²SCAN single point, 2 runs (7 atoms): 8 s (4×4×4 k-mesh, spin-polarised) and 15 s (7×7×7 k-mesh) on 4 vCPUs.", "r²SCAN relaxation (7 atoms, 4×4×4 k-mesh, 5 steps): 12 s on 4 vCPUs (Intel Xeon).", "r²SCAN single point with band energies, 2 runs (7 atoms, 4×4×4 k-mesh): 8 s (bands at 76 k-points) and 11 s (bands at 28 k-points) on 4 vCPUs.", "Together these used 4.4 vCPU-minutes."]}}